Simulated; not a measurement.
{"material": "amorphous In₅₀Ga₂₃Sn₁₈Zn₉ oxide", "nominal_atomic_percent": {"Ga": 9.04, "In": 19.65, "O": 60.71, "Sn": 7.07, "Zn": 3.54}, "how_its_cells_were_made": "The learned potential PET-MAD-S 1.6 cooled 6 melts of about 99 atoms (starting temperature 3300 to 3800 K) at 72 to 84 K/ps, with its pressure corrected to DFT's, to 45% of their starting temperature, and then to 300 K in a few ps. VASP, in r²SCAN+rVV10 without spin, then relaxed each glass's atoms and volume at 0 K. Springs kept the hot anions from pairing. So fast a quench leaves more disorder than a real glass has, and the composition may really crystallise or unmix.", "cells": 6, "density": {"method": "The volume that VASP's r²SCAN+rVV10 gave after the learned potential's quench.", "known_error": "It was 4% from the measured density (root mean square) in 45 oxide glasses and dense films.", "g_per_cm3": 6.43}, "thermal_conductivity": {"method": "Calculated by the harmonic theory of Allen and Feldman, in r²SCAN+rVV10 without spin, by our plane-wave PAW DFT code. That relaxed each cell's atoms again at its volume, to 0.003 eV/Å, and found its force constants by perturbation theory, at 500 eV and Γ. They were interpolated to 4×4×4 wavevectors, with the long-ranged forces of the Born charges. A mode's diffusivity sums its couplings to the others by the heat flux, and we gave that sum's delta function a Gaussian's standard deviation of 0.97 to 1.1 meV, which is four spacings of the lower half of the modes. The modes have Bose–Einstein statistics, and the structure is frozen at every temperature. Anharmonicity, the long free paths of sound waves, any electrons' heat and a film's interfaces are left out.", "known_error": "It usually reads low, and it failed its check on films. For about 55 bulk oxide glasses at room temperature, it gave a median 0.8 of the measured value, and 0.65 to 1.1 for eight in ten. About a quarter of those were measured as diffusivities, which we multiplied by our own heat capacities. For 19 oxide and nitride films the median was 0.8 too, but that range was 0.5 to 1.6, and it predicted the changes between one laboratory's films no better than assuming none. In–Zn and In–Ga–Zn oxides read 0.45 to 0.75, and no oxide of Hf or Zr could be checked. Other temperatures are nearly unchecked, and the cold values can be much lower still, as Si₃N₄'s was at 100 K.", "numerical_tests": "In tests on three to fourteen oxide cells each, other k-points, a higher cutoff or HSE06 moved the value at 300 K by under 2%. Twice the atoms moved Al₂O₃'s by 2%, and SiO₂'s by −1 ± 8%. VASP's force constants, with our own sum, agreed within 3% in two cells.", "cautions": ["Some of these results are doubtful; see the notes after them."], "at_300_k_w_per_m_k": 0.802, "its_standard_error_over_the_cells": 0.01, "by_cell_at_300_k_w_per_m_k": {"1": 0.826, "2": 0.833, "3": 0.832, "4": 0.786, "5": 0.761, "6": 0.771}, "thermal_diffusivity_at_300_k_mm2_per_s": 0.318, "by_temperature_w_per_m_k": {"100 K": 0.453, "150 K": 0.593, "200 K": 0.689, "250 K": 0.756, "300 K": 0.802, "400 K": 0.857, "500 K": 0.888, "600 K": 0.905}, "notes_on_the_results": {"cautions": ["In cell 2, the Bragg reflections are near or over our limit for a glass, so there may be some crystalline order.", "In cell 3, some interpolated modes away from Γ are imaginary, and are left out."]}}, "minimum_thermal_conductivity": {"method": "Cahill and Pohl's formula, for comparison, with the speeds of sound from Voigt's averages of VASP's r²SCAN+rVV10 elastic constants. For those a learned potential proposed how the ions follow a strain.", "known_error": "For about 75 oxides and nitrides, the value at 300 K was a median 1.0 times the measured one, and 0.7 to 1.6 for eight in ten. Such cells' Young's moduli average about a fifth under the measured ones, so the speeds are probably a tenth low.", "longitudinal_and_transverse_speeds_km_per_s": [5.05, 2.55], "at_300_k_w_per_m_k": 0.93, "at_high_temperature_w_per_m_k": 1.0}, "thermodynamics": {"method": "Our harmonic sums over the same r²SCAN+rVV10 modes of our DFT code, at constant volume.", "known_error": "They weren't checked against measurements. They leave out anharmonicity, expansion, the glass transition and the configurational entropy.", "heat_capacity_j_per_g_k": {"100 K": 0.174, "150 K": 0.253, "200 K": 0.314, "250 K": 0.36, "300 K": 0.393, "400 K": 0.434, "500 K": 0.457, "600 K": 0.471}, "vibrational_entropy_at_300_k_j_per_k_and_mole_of_atoms": 21.3, "zero_point_energy_mev_per_atom": 64.1}, "vibrations": {"method": "Our sums over the same harmonic r²SCAN+rVV10 modes and Allen–Feldman diffusivities of our DFT code, with the cells pooled. A participation ratio is 1 where all atoms share a mode's energy equally.", "known_error": "They weren't checked against measurements. In four cells of various glasses, VASP's wavenumbers agreed within about 5 cm⁻¹ (root mean square). So small a cell describes the lowest band poorly, and overstates a localised mode's participation ratio.", "columns": ["per cent of the modes", "their mean diffusivity in mm²/s", "per cent of the conductivity at 300 K", "their mean participation ratio at Γ", "per cent of the infrared intensity at Γ, by the Born charges of every cell"], "by_wavenumber_per_cm": {"0 to 50": [1.9, 0.843, 6.4, 0.19, 0.3], "50 to 100": [8.8, 0.487, 17.1, 0.27, 1.3], "100 to 150": [11.5, 0.419, 19.0, 0.32, 2.4], "150 to 200": [10.0, 0.386, 14.7, 0.38, 4.6], "200 to 250": [8.8, 0.293, 9.6, 0.38, 5.9], "250 to 300": [7.5, 0.231, 6.1, 0.38, 7.6], "300 to 350": [6.6, 0.21, 4.6, 0.3, 9.5], "350 to 400": [5.9, 0.214, 3.9, 0.26, 9.8], "400 to 450": [5.9, 0.231, 4.0, 0.25, 15.8], "450 to 500": [6.0, 0.256, 4.2, 0.26, 12.5], "500 to 550": [6.4, 0.241, 3.8, 0.25, 9.9], "550 to 600": [5.9, 0.209, 2.8, 0.23, 7.1], "600 to 650": [5.6, 0.194, 2.2, 0.21, 6.2], "650 to 700": [4.9, 0.14, 1.2, 0.15, 3.7], "700 to 750": [3.0, 0.076, 0.4, 0.08, 2.5], "750 to 800": [1.3, 0.026, 0.1, 0.04, 0.9], "800 to 850": [0.1, 0.002, 0.0, 0.02, 0.0]}}, "dielectric_response": {"method": "Perturbation theory in r²SCAN+rVV10 by our DFT code, on a shifted 2×2×2 mesh, with the ions' part from the harmonic modes at Γ. One soft mode can dominate that part in a cell, so these are medians over every cell.", "known_error": "These weren't themselves checked against measurements. In 356 oxide cells both constants were a median 2% above those of a method in VASP, whose static constant erred by about 25% against measured oxides. That one was 1.6 to 1.8 times too high for five of nine films with much La or Zr, and only 0.4 to 0.6 of the four highest measured constants, those of Nb₂O₅, SrTa₂O₆, LaLuO₃ and a bismuth borate.", "electronic_dielectric_constant": 4.28, "static_dielectric_constant": 17.1, "mean_born_charges_e": {"Ga": 2.99, "In": 3.29, "O": -2.1, "Sn": 3.99, "Zn": 2.14}}, "run_times": ["r²SCAN+rVV10 relaxation, perturbation theory with a field and Allen–Feldman sums in our DFT code, 6 runs (97 to 104 atoms): 582 to 729 s each on 16 vCPUs (AMD EPYC)."]}